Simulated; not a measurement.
{"step": "Zn(C2H5)* + MoBr4* → Zn(C2H5)Br* + MoBr3*", "face": "Mo(110)", "about": "Part of a network of reactions for the thermal atomic layer deposition of Mo on itself. The slab was cut from the crystal at rev-vdW-DF2's lattice (a = 3.149 Å), and is 6.7 Å thick, with its lowest 50% of atoms held. In rev-vdW-DF2's tests of this slab with Cl, CO and an adatom, a finer k-mesh than the energies' moved an energy of adsorption by up to 0.03 eV (1.5%), a wider cell (where the site was the same) by 0.02 eV (0.8%), and more held layers by 0.02 eV (0.9%), where the percentages are of those energies' mean size. ", "method": "Plane-wave PAW DFT in our DFT code. rev-vdW-DF2 made the structures and vibrations, from starts that learned potentials proposed, and r²SCAN+rVV10, optB88-vdW and RPBE are single points on those structures. optB88-vdW is close kin to rev-vdW-DF2, so their agreement shows little, and RPBE has no dispersion, so it binds large fragments too weakly. A star marks what is adsorbed. Each fragment is alone in its cell on a clean face, where a film that grows is crowded and rough. Energies are electronic, with no zero-point energy unless they say so. The slab is Mo64, with its lowest 32 atoms held, in a cell of 1.12 nm² by 25 Å, with a dipole correction. Its k-mesh is 2×2 shifted for structures and 3×3 for energies, which are extrapolated from a Gaussian smearing of 0.2 eV. Each energy had a search for lower electronic states. rev-vdW-DF2's also tested for a magnet, and the other methods have spin only where it found one. Reactants and products are each at their lowest found, and apart, from runs that aren't among those timed here. For a metal complex that any cycle doses, a whole silane, H2, O2, O3 and N2O, that is only among the forms in which it lands from the gas.", "search": "The learned potential PET-MAD began 36 scans and 80 guesses with the bonds half made, and refined the lowest.", "known_errors": ["Against 9 binding energies of H, O and small molecules on Ru, Rh and Ir, derived from measurements, the mean absolute error was 0.33 eV (29% of the mean size) in rev-vdW-DF2, 0.49 (43%) in r²SCAN+rVV10, 0.33 (29%) in optB88-vdW and 0.29 (25%) in RPBE. In rev-vdW-DF2, all of them were too strong. RPBE's error is mostly that of NH₃ and two alkanes, which it binds too weakly or not at all. In rev-vdW-DF2, 7 differences between them of over 0.2 eV (0.61 on average) were 25% off, and 100% had the right sign. So rev-vdW-DF2 missed our pass mark (0.2 eV and 25%, with differences under 50% off and 85% right in sign). Trends between faces are barely tested. No measured case had a halogen, a precursor or a large ligand, or was on Mo or a compound.", "In all 26 whole reactions that were checked against tabulated enthalpies (of metal halides, carbonyls and RuO₄), all four methods put the way from the gaseous precursor to the film too far uphill, by a mean 1.6 to 1.9 eV a molecule (47% to 57% of the mean size). Their spread doesn't show this error, and how it's shared among the steps is unknown.", "A random 162 steps were searched again on PET-MAD alone, about three times as hard and from another seed. In rev-vdW-DF2 its top was over 0.1 eV lower (about 14% of a typical barrier) in 24, and that much higher in 11. Only 10 of the lower ones were converged saddles that lead to the products, and those were at most 0.5 eV lower.", "As a test of the program alone, VASP made r²SCAN+rVV10 single points on the same structures for 1099 steps of smaller fragments without spin. Its barriers differed from our DFT code's by a mean 0.004 eV (0.6% of their mean size), and by at most 0.03."], "outcome": "Its barrier is unknown, which doesn't show that the step is slow. The search with the potential found no path from these reactants to these products.", "notes": ["MoBr3* has no energy, as it relaxed to MoBr* + 2 Br*.", "Zn(C2H5)Br* has no energy, as it relaxed to Zn(C2H5)* + Br*."], "run_times": ["a search for a fragment's poses with the learned potential PET-MAD (72 atoms): 398 s on 16 vCPUs (AMD EPYC).", "a search for a step's saddles with the learned potential PET-MAD (77 atoms): 1,160 s on 16 vCPUs (Intel Xeon)."]}